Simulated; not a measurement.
{"material": "amorphous SiO₂/largely crystalline HfO₂ with an oxide layer of 75% Ba and 25% Ag", "family": "dipole layers between amorphous silica and largely crystalline hafnia", "design": {"dopant": "Ba", "codopant": "Ag", "share": 25}, "added_cations_1e14_per_cm2": {"Ag": 1.81, "Ba": 5.44}, "method": "Learned potentials made this structure. NEP89 quenched the two films, and PET-MAD relaxed them, and then, with every mass set to 25 u, melted the middle of the stack at 5000 K, held it at 3200 K for 4.5 ps, cooled it to 1400 K in 9 ps and then to 100 K, and relaxed it. r²SCAN at 500 eV (PAW, Γ point, dipole correction) then relaxed it for up to 12 steps, towards 0.12 eV/Å. Atoms tagged 0 stayed where the potentials put them, and those tagged 2 moved as one body. The undoped stacks' and crystalline oxides' values were calculated beforehand in the DFT code, with the same PAW files. A threshold shift is the vacuum step of a blank, which is the same stack with a layer of HfO₂, less this stack's.", "check_against_measurements": "This method missed its check: for six elements, differences between mean shifts were 0.32 V off, where 0.25 was allowed and predicting no change gives 0.44. That supports a large change's direction, and not its size. The other quantities are unchecked. No measured shift was compared for Ag. No measured shift was compared for Ba.", "limits": "There is no silicon channel, gate metal or fixed charge, and the layer was put at the interface by hand. The potentials have no explicit long-range electrostatics. PET-MAD's energies favour large dipoles more than r²SCAN's do, so it probably exaggerates differences between layers. The slab's free faces can set its gap. The melt's height is fixed by an assumed volume for each oxide, which the added thickness mostly repeats.", "note": "This is one small glass. Its step scatters from glass to glass by 0.6 to 1.2 V, depending on the layer, so only the mean of many is a prediction. A state's shares are as the DFT code divides it among the atoms, and another division would give other shares.", "zero_of_the_shifts": "The blank only adds HfO₂ to HfO₂, which should shift nothing, yet its vacuum step lies 0.26 ± 0.05 V from that of the stack with no layer, for an unknown cause. So the zero of these shifts is unsure by about that much, and those from the blank were mostly more negative than the measured ones.", "threshold_shift_of_all_cells_V": {"mean": -1.365, "standard_error": 0.095, "cells": 126, "mean_from_the_stack_with_no_layer": -1.102}, "r2SCAN": {"vacuum_step_hafnia_less_silica_eV": -1.14, "slab_gap_eV": 2.967, "highest_filled_state_shares": {"Si": 0.03, "O": 0.7, "Hf": 0.0, "Ba": 0.01, "Ag": 0.26}, "lowest_empty_state_shares": {"Si": 0.07, "O": 0.45, "Hf": 0.01, "Ba": 0.01, "Ag": 0.47}, "threshold_shift_V": -0.386, "largest_force_left_eV_per_angstrom": 0.059, "dopants": {"Ag": {"effective_coordination_number": 2.45, "oxygen_bond_angstrom": 2.287, "share_of_its_oxygens_on_Si": 1.0, "share_of_its_oxygens_on_Hf": 0.0}, "Ba": {"effective_coordination_number": 5.41, "oxygen_bond_angstrom": 2.694, "share_of_its_oxygens_on_Si": 0.3, "share_of_its_oxygens_on_Hf": 0.8}}, "Si_O_Si_bridges": 43, "oxygens_on_one_Si": 10, "O_O_bonds": 0}, "structure_from_the_learned_potentials": {"cell_angstrom": [10.5, 10.5, 30.0], "elements": "Si Si O O Si O Si O Si Si O O O O O O Si O O Si O O Si O O O O O Si O O O O Si O O Si Si O O Si O Si Si O O Si Si O O O O O O Si O O O O O O O Si O O Si O Si Si O O Si O O O Hf Hf O Hf Hf O Hf Hf O O O O O O Hf O O O O O O O O O Hf Hf O O O Hf Hf O O O Hf O O O O Hf O Hf O O Hf Hf O Hf Hf Hf Hf O O O O O Hf O Hf O O O O O Hf O O O Hf O Ba Ba Ba Ba Ag O O O Ba O Ag O Ba O", "tags": "101011110001111000100001101100000001100111100011101010011100011000010001112212221112122122111221222121121112122221211122121121211122221121211122111111111111111", "positions_angstrom": [[9.919, 4.792, 11.081], [3.743, 7.962, 6.46], [9.006, 4.008, 14.562], [6.683, 7.696, 8.355], [0.038, 4.515, 14.164], [1.182, 7.852, 9.826], [4.297, 9.074, 13.972], [2.733, 5.663, 9.532], [7.82, 4.75, 7.513], [2.595, 2.684, 7.789], [5.491, 1.182, 6.626], [7.485, 9.58, 12.495], [3.008, 5.033, 12.833], [5.04, 9.238, 15.454], [4.65, 0.224, 13.626], [7.615, 5.301, 9.031], [2.109, 6.927, 8.769], [10.08, 1.79, 8.626], [6.254, 6.779, 10.821], [6.416, 6.373, 9.239], [4.412, 10.348, 8.588], [3.906, 3.559, 8.108], [4.159, 0.345, 7.052], [6.689, 9.662, 10.014], [5.571, 5.264, 12.845], [9.396, 4.462, 7.35], [4.815, 0.692, 11.067], [4.995, 7.977, 12.957], [6.806, 7.455, 6.743], [1.114, 6.364, 7.637], [6.284, 1.548, 9.123], [2.072, 2.208, 9.226], [2.573, 7.153, 5.608], [4.028, 4.717, 9.229], [5.128, 5.672, 8.576], [0.366, 4.088, 9.94], [9.978, 7.781, 9.859], [6.64, 1.864, 7.557], [7.368, 5.939, 6.488], [1.09, 3.352, 14.445], [9.197, 2.021, 11.669], [8.787, 3.59, 11.328], [7.955, 9.882, 11.026], [9.496, 8.738, 6.815], [3.752, 9.564, 6.16], [1.523, 3.654, 7.116], [4.048, 1.2, 12.385], [0.565, 2.486, 9.719], [4.484, 4.158, 10.66], [0.493, 5.216, 5.42], [7.372, 7.046, 13.406], [6.892, 3.44, 7.28], [2.505, 0.861, 12.292], [9.544, 8.254, 8.376], [1.056, 6.641, 6.045], [9.631, 6.303, 10.445], [9.301, 8.939, 10.76], [0.225, 1.799, 11.128], [3.296, 7.754, 8.024], [2.926, 1.389, 6.899], [8.011, 1.134, 7.16], [8.31, 0.956, 10.852], [4.29, 4.318, 12.28], [10.473, 7.84, 5.863], [5.292, 7.533, 6.127], [9.605, 1.288, 7.132], [10.063, 10.273, 6.75], [5.535, 0.261, 9.714], [0.107, 3.94, 6.412], [7.954, 8.522, 6.273], [10.096, 2.412, 6.023], [6.085, 6.811, 12.467], [6.453, 2.627, 15.352], [9.612, 1.694, 16.338], [1.93, 3.992, 22.763], [8.65, 0.491, 24.145], [3.012, 2.006, 18.128], [4.648, 7.497, 22.57], [3.403, 0.494, 24.154], [6.064, 2.243, 23.044], [6.126, 0.454, 17.55], [1.239, 7.619, 19.999], [9.843, 2.138, 18.26], [9.901, 3.996, 22.559], [5.098, 6.621, 16.498], [9.9, 0.494, 22.563], [4.699, 2.247, 24.521], [5.493, 9.218, 21.005], [4.649, 0.497, 22.567], [0.817, 5.744, 23.045], [6.128, 2.416, 20.839], [7.376, 0.208, 15.012], [0.002, 3.815, 19.144], [9.898, 7.495, 22.56], [1.929, 7.496, 22.765], [3.82, 0.66, 19.428], [9.947, 2.246, 24.519], [7.507, 9.244, 24.569], [7.507, 5.739, 24.574], [5.973, 8.192, 17.008], [6.064, 9.244, 23.047], [0.886, 5.853, 20.886], [3.699, 5.643, 19.905], [2.256, 2.244, 24.58], [6.682, 1.933, 18.885], [4.99, 7.268, 20.311], [6.046, 5.597, 20.935], [2.258, 9.244, 24.579], [9.984, 7.961, 19.256], [3.402, 7.494, 24.156], [7.179, 0.493, 22.753], [4.649, 4.001, 22.569], [1.929, 0.494, 22.766], [1.62, 6.545, 18.32], [0.816, 2.243, 23.048], [1.406, 9.419, 20.998], [8.051, 8.934, 14.279], [5.015, 3.106, 18.55], [9.948, 9.24, 24.519], [8.653, 7.49, 24.146], [4.66, 3.902, 20.382], [7.506, 2.241, 24.568], [3.488, 10.036, 20.858], [5.483, 0.898, 15.719], [0.815, 9.243, 23.048], [8.351, 2.059, 14.931], [7.179, 3.994, 22.754], [7.689, 7.899, 16.118], [3.63, 1.438, 16.289], [2.83, 3.139, 20.144], [7.176, 7.492, 22.761], [3.402, 3.993, 24.156], [9.948, 5.741, 24.516], [8.652, 3.991, 24.144], [6.32, 7.729, 18.928], [2.734, 8.822, 14.071], [4.699, 5.744, 24.531], [2.385, 3.835, 17.576], [2.256, 5.744, 24.576], [1.811, 4.737, 19.237], [9.215, 1.604, 13.212], [8.55, 1.015, 19.275], [4.701, 9.246, 24.525], [6.062, 5.741, 23.052], [0.45, 5.863, 14.983], [8.678, 5.137, 20.258], [2.932, 5.068, 15.506], [8.401, 9.384, 20.455], [10.456, 7.716, 16.594], [1.892, 9.594, 11.229], [0.022, 5.051, 12.55], [4.441, 2.74, 12.803], [7.92, 3.299, 18.239], [6.945, 5.252, 15.388], [1.164, 1.289, 18.223], [1.886, 7.015, 13.005], [9.9, 9.163, 14.539], [1.266, 0.82, 14.601], [3.315, 8.303, 19.816]]}, "structure_after_r2SCAN": {"cell_angstrom": [10.5, 10.5, 30.0], "elements": "Si Si O O Si O Si O Si Si O O O O O O Si O O Si O O Si O O O O O Si O O O O Si O O Si Si O O Si O Si Si O O Si Si O O O O O O Si O O O O O O O Si O O Si O Si Si O O Si O O O Hf Hf O Hf Hf O Hf Hf O O O O O O Hf O O O O O O O O O Hf Hf O O O Hf Hf O O O Hf O O O O Hf O Hf O O Hf Hf O Hf Hf Hf Hf O O O O O Hf O Hf O O O O O Hf O O O Hf O Ba Ba Ba Ba Ag O O O Ba O Ag O Ba O", "tags": "101011110001111000100001101100000001100111100011101010011100011000010001112212221112122122111221222121121112122221211122121121211122221121211122111111111111111", "positions_angstrom": [[9.884, 4.749, 11.092], [3.743, 7.962, 6.46], [8.944, 3.918, 14.662], [6.683, 7.696, 8.355], [-0.026, 4.374, 14.182], [1.171, 7.827, 9.825], [4.323, 8.944, 13.848], [2.736, 5.664, 9.526], [7.82, 4.75, 7.513], [2.595, 2.684, 7.789], [5.491, 1.182, 6.626], [7.477, 9.477, 12.521], [2.948, 4.894, 12.908], [5.239, 8.93, 15.212], [4.699, 0.11, 13.579], [7.615, 5.301, 9.031], [2.109, 6.927, 8.769], [10.08, 1.79, 8.626], [6.276, 6.75, 10.798], [6.416, 6.373, 9.239], [4.412, 10.348, 8.588], [3.906, 3.559, 8.108], [4.159, 0.345, 7.052], [6.661, 9.634, 10.033], [5.51, 5.19, 12.771], [9.396, 4.462, 7.35], [4.803, 0.688, 11.054], [4.909, 7.888, 12.741], [6.806, 7.455, 6.743], [1.114, 6.364, 7.637], [6.284, 1.548, 9.123], [2.072, 2.208, 9.226], [2.573, 7.153, 5.608], [4.028, 4.717, 9.229], [5.128, 5.672, 8.576], [0.365, 4.06, 9.974], [9.97, 7.751, 9.859], [6.64, 1.864, 7.557], [7.368, 5.939, 6.488], [0.987, 3.167, 14.413], [9.163, 1.975, 11.659], [8.748, 3.537, 11.289], [7.928, 9.824, 11.055], [9.496, 8.738, 6.815], [3.752, 9.564, 6.16], [1.523, 3.654, 7.116], [4.048, 1.132, 12.396], [0.565, 2.46, 9.737], [4.41, 4.102, 10.658], [0.493, 5.216, 5.42], [7.286, 6.922, 13.381], [6.892, 3.44, 7.28], [2.507, 0.783, 12.322], [9.544, 8.254, 8.376], [1.056, 6.641, 6.045], [9.637, 6.273, 10.461], [9.277, 8.896, 10.759], [0.198, 1.752, 11.132], [3.296, 7.754, 8.024], [2.926, 1.389, 6.899], [8.011, 1.134, 7.16], [8.28, 0.896, 10.861], [4.223, 4.23, 12.28], [10.473, 7.84, 5.863], [5.292, 7.533, 6.127], [9.605, 1.288, 7.132], [10.063, 10.273, 6.75], [5.536, 0.255, 9.714], [0.107, 3.94, 6.412], [7.954, 8.522, 6.273], [10.096, 2.412, 6.023], [6.029, 6.729, 12.405], [6.419, 2.365, 15.471], [9.662, 1.432, 16.289], [1.909, 3.171, 22.692], [8.628, -0.33, 24.074], [2.979, 1.224, 18.068], [4.627, 6.676, 22.498], [3.382, -0.328, 24.083], [6.042, 1.422, 22.973], [6.05, -0.29, 17.452], [1.227, 6.797, 19.939], [9.85, 1.358, 18.239], [9.879, 3.174, 22.487], [4.944, 6.458, 16.397], [9.878, -0.327, 22.491], [4.678, 1.426, 24.45], [5.474, 8.404, 20.936], [4.627, -0.324, 22.495], [0.795, 4.922, 22.973], [6.109, 1.569, 20.796], [7.467, 0.047, 15.027], [0.049, 2.913, 19.249], [9.876, 6.673, 22.488], [1.908, 6.674, 22.693], [3.746, -0.186, 19.351], [9.926, 1.425, 24.447], [7.486, 8.423, 24.497], [7.485, 4.918, 24.502], [5.951, 7.946, 17.014], [6.042, 8.422, 22.975], [0.896, 5.038, 20.827], [3.727, 4.826, 19.756], [2.235, 1.422, 24.509], [6.694, 1.115, 18.89], [5.01, 6.483, 20.167], [6.042, 4.81, 20.85], [2.236, 8.423, 24.508], [9.942, 7.124, 19.247], [3.38, 6.672, 24.085], [7.157, -0.328, 22.682], [4.628, 3.18, 22.498], [1.907, -0.328, 22.695], [1.577, 5.742, 18.252], [0.795, 1.422, 22.977], [1.367, 8.608, 20.923], [8.013, 8.732, 14.298], [5.027, 2.27, 18.498], [9.927, 8.418, 24.448], [8.631, 6.669, 24.074], [4.671, 3.113, 20.308], [7.484, 1.42, 24.496], [3.459, 9.214, 20.806], [5.526, 0.557, 15.656], [0.794, 8.422, 22.976], [8.343, 1.934, 14.973], [7.158, 3.172, 22.683], [7.66, 7.63, 16.116], [3.619, 0.821, 16.222], [2.848, 2.333, 20.07], [7.154, 6.67, 22.69], [3.38, 3.172, 24.084], [9.926, 4.92, 24.444], [8.63, 3.17, 24.072], [6.325, 7.075, 18.816], [2.752, 8.765, 13.998], [4.677, 4.923, 24.459], [2.325, 3.046, 17.509], [2.234, 4.923, 24.504], [1.812, 3.93, 19.191], [9.137, 1.577, 13.205], [8.528, 0.084, 19.073], [4.679, 8.425, 24.454], [6.04, 4.92, 22.981], [0.468, 5.683, 15.016], [8.706, 4.366, 20.2], [2.812, 4.714, 15.66], [8.407, 8.559, 20.455], [10.424, 7.47, 16.63], [1.929, 9.444, 11.35], [-0.072, 4.962, 12.593], [4.444, 2.668, 12.818], [7.944, 2.512, 18.399], [6.734, 5.073, 15.222], [1.138, 0.429, 18.048], [1.87, 6.875, 13.152], [9.871, 8.877, 14.538], [1.214, 0.591, 14.594], [3.296, 7.479, 19.772]]}, "run_times": ["melt and quench of 2 cells with the learned potential PET-MAD, 64 runs (159 atoms): 2,078 to 5,082 s each on 4 vCPUs (AMD EPYC, Intel Xeon).", "r²SCAN relaxation, 126 runs (159 atoms): 127 to 819 s each on 16 vCPUs (AMD EPYC, Intel Xeon).", "HSE06 single point, 4 runs (159 atoms): 568 to 1,014 s each on 16 vCPUs (AMD EPYC, Intel Xeon)."]}